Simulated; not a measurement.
{"formula": "Ca3NiZn", "space_group": "C2/m", "property": "plasma frequency and Fermi velocity", "method": {"name": "r²SCAN", "program": "The DFT code and BoltzTraP2 26.3.1", "known_error": "In our tests on 28 metals, its plasma frequencies missed the measured ones by 13% in the median and were mostly too high, most of all in the magnets Fe and FeSn, at 1.7 and 2.6 times the measured."}, "notes": ["BoltzTraP2 interpolated the bands from 4720 irreducible k-points. The sums over the Fermi surface are at 300 K, without spin–orbit coupling. The plasma frequency is Drude's, unscreened. All electrons are taken to have one mean free path λ, which isn't calculated. Correlations that make electrons heavier are left out."], "values": {"plasma_frequency_eV": 3.35, "rms_fermi_velocity_1e5_m_per_s": 4.29, "resistivity_times_mean_free_path_1e-16_ohm_m2": 20.7, "lowest_plasma_frequency_eV": 2.32, "highest_plasma_frequency_eV": 4.28, "resistivity_times_mean_free_path_along_best_axis_1e-16_ohm_m2": 14.0, "resistivity_times_mean_free_path_along_worst_axis_1e-16_ohm_m2": 34.0}, "structure": {"cell": {"a": 10.259, "b": 6.441, "c": 8.946, "beta": 116.37}, "sites": [["Ca", "4i", 0.0242, 0, 0.2323], ["Ca", "4i", 0.2914, 0, 0.6722], ["Ca", "4i", 0.3113, 0, 0.1299], ["Ni", "4g", 0, 0.3227, 0], ["Zn", "4h", 0, 0.3077, 0.5]], "relaxed_in": "r²SCAN", "starting_structure": "a calculated one from the Alexandria database"}, "ground_state": {"method": "r²SCAN", "program": "dft", "energy_above_hull_meV_per_atom": 61, "magnetic_order": "none"}, "notes_on_the_results": {"notes": ["The plasma frequency is 4.28 eV along b, 3.16 at 6° from c and 2.32 at 6° from the normal to the bc plane, with a root mean square of 3.35. On their own k-mesh, these sums have 0.62 states per eV and atom at the Fermi level.", "The resistivity times λ is 14.0 × 10⁻¹⁶ Ω m² along b, 22.9 at 9° from c and 34.0 at 9° from the normal to the bc plane, with a harmonic mean of 20.7."]}, "run_times": {"this_property": ["r²SCAN single point with band energies, 11 runs (10 atoms, 196 k-points): from 12 s (bands at 85 k-points) to 65 s (bands at 1,574 k-points) on 16 vCPUs (AMD EPYC), summing to 5.8 min.", "BoltzTraP2, band interpolation and Boltzmann transport, 4 runs (10 atoms, 7 bands): from 2 s (85 irreducible k-points) to 15 s (1,651 irreducible k-points) on 4 vCPUs (AMD EPYC), summing to 25 s.", "BoltzTraP2, band interpolation and Boltzmann transport (10 atoms, 7 bands, 4,720 irreducible k-points): 61 s on 32 vCPUs (AMD EPYC).", "Together these used 2.1 vCPU-hours."]}}